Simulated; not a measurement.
{"formula": "Y3Ni2PdIn3", "space_group": "P-62m", "property": "electric field gradients and quadrupole couplings", "method": {"name": "r²SCAN", "program": "our DFT code", "known_error": "In our tests on 74 crystals, 83 quadrupole couplings of various elements lay typically 10% from the measured ones, and within 25% four times in five, though small ones can be far off."}, "notes": ["The gradients are for atoms at rest. Vzz is the tensor's principal value of largest size. A coupling is the size of eQVzz/h, for the isotope's tabulated quadrupole moment Q (Stone, IAEA, INDC(NDS)-0833, 2021).", "Spin–orbit coupling is left out, which can move the gradients at and beside In. In our tests it moved some heavy elements' by next to nothing, and Bi's in Bi₂Se₃ by over half.", "The gradient at Pd is what is left of large parts that cancel. In our repeats of gradients over 0.3 × 10²¹ V/m² that passed our other checks, our DFT code's and VASP's sizes differed by over a quarter at 3 of 36 sites of Pd and 12 of 55 of Pt.", "The gradient at Ni is less sure than the known error says. In our repeats of gradients over 0.3 × 10²¹ V/m² that passed our other checks, our DFT code's and VASP's sizes differed by over a quarter at 17 of 48 sites of Ni and 12 of 44 of Ir, against 4% of all others."], "caution": "Some of these results are doubtful; see the notes after them.", "values": {"sites": {"Y": {"Vzz_1e21_V_per_m2": 1.71, "asymmetry": 0.88}, "Ni": {"Vzz_1e21_V_per_m2": 7.41, "asymmetry": 0.0, "isotope": "61Ni", "quadrupole_coupling_size_MHz": 29.0, "highest_NQR_line_MHz": 14.5}, "Pd": {"Vzz_1e21_V_per_m2": 4.15, "asymmetry": 0.0, "isotope": "105Pd", "quadrupole_coupling_size_MHz": 66.2, "highest_NQR_line_MHz": 19.9}, "In": {"Vzz_1e21_V_per_m2": -7.05, "asymmetry": 0.35, "Vzz_axis": "at right angles to c", "isotope": "115In", "quadrupole_coupling_size_MHz": 132, "highest_NQR_line_MHz": 21.7}}}, "structure": {"cell": {"a": 7.505, "c": 3.819}, "sites": [["Y", "3f", 0.4098, 0, 0], ["Ni", "2d", "1/3", "2/3", 0.5], ["Pd", "1a", 0, 0, 0], ["In", "3g", 0.7348, 0, 0.5]], "relaxed_in": "r²SCAN", "starting_structure": "a calculated one from the Open Quantum Materials Database"}, "ground_state": {"method": "r²SCAN", "program": "our DFT code", "energy_above_hull_meV_per_atom": 26, "magnetic_order": "none"}, "notes_on_the_results": {"notes": ["By Löwdin's projections, In's p orbital along the axis of Vzz holds 0.92 electrons, and the two across it 0.78 each on average. These counts move charge from anions to cations, so they compare only between sites with like neighbours, and to about 0.03 electron. In our tests an imbalance of under 0.2 electron followed the gradient poorly.", "At Y, Ni and Pd, a coarser mesh of k-points may change the gradient by up to a quarter, or by 0.04 × 10²¹ V/m² where it is small.", "Where the asymmetry is near 1, Vzz's sign and axis say little."]}, "run_times": {"this_property": ["Our DFT code, r²SCAN single point with electric field gradients (9 atoms, 2,541 k-points): 20 s on 16 vCPUs (AMD EPYC).", "Our DFT code, r²SCAN single point with electric field gradients (9 atoms, 1,377 k-points): 29 s on 4 vCPUs (AMD EPYC).", "Our DFT code, r²SCAN single point (9 atoms, 637 k-points): 38 s on 4 vCPUs (AMD EPYC).", "Together these used 9.8 vCPU-minutes."]}}